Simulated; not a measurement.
{"series": "Pd on Ge's site in different crystals, at a charge of 0, as a scatterer of heat", "what_changes": "the host, in order of its own conductivity", "about": "These values are gathered from the members' own records, and the series may have further members that aren't given here. A pair of members is compared in the methods that have both. The methods disagree on it if two put it in opposite orders, each by more than any stated margin, and it's otherwise too close to tell if one is within that margin. Signs are counted likewise. A percentage is null where the mean size is within the margin. Agreement between methods doesn't show that they're right.", "quantities": [{"quantity": "the thermal resistivity that 1e20 defects per cm³ add at 300 K, in m K/kW", "methods_and_checks": ["Each value is from VASP's force constants in that method, our T-matrix for one defect, and phono3py's Boltzmann equation, with our own sum over the three lowest branches. HSE06 and PBEsol take part of their force constants from r²SCAN, so the three aren't independent. Scattering by free carriers is left out, and for dopants that give them the measured added resistivity is typically four times r²SCAN's. For other impurities r²SCAN's is typically off by a factor of 1.6, either way. Both missed our pass mark of 1.5. Defects nearly always lower the conductivity, so the tally of signs says little here."], "members": [{"member": "Ge", "note": "It's rough in r²SCAN, for a reason that its own record gives.", "r²SCAN": 40.7}, {"member": "ordered SiGe", "note": "It's rough in r²SCAN, for a reason that its own record gives.", "r²SCAN": 34.8}]}, {"quantity": "the fall in the conductivity, as a mean over directions, at 300 K with 1e20 defects per cm³, in per cent", "methods_and_checks": ["Each value is from VASP's force constants in that method, our T-matrix for one defect, and phono3py's Boltzmann equation, with our own sum over the three lowest branches. HSE06 and PBEsol take part of their force constants from r²SCAN, so the three aren't independent. Scattering by free carriers is left out, and for dopants that give them the measured added resistivity is typically four times r²SCAN's. For other impurities r²SCAN's is typically off by a factor of 1.6, either way. Both missed our pass mark of 1.5. Defects nearly always lower the conductivity, so the tally of signs says little here."], "members": [{"member": "Ge", "note": "It's rough in r²SCAN, for a reason that its own record gives.", "r²SCAN": 70.2}, {"member": "ordered SiGe", "note": "It's rough in r²SCAN, for a reason that its own record gives.", "r²SCAN": 81.7}]}, {"quantity": "the guest's mean stiffness against being moved alone, as a change in per cent from that of the atom that it replaces", "methods_and_checks": ["Each value is from VASP's force constants in that method, our T-matrix for one defect, and phono3py's Boltzmann equation, with our own sum over the three lowest branches. HSE06 and PBEsol take part of their force constants from r²SCAN, so the three aren't independent. Scattering by free carriers is left out, and for dopants that give them the measured added resistivity is typically four times r²SCAN's. For other impurities r²SCAN's is typically off by a factor of 1.6, either way. Both missed our pass mark of 1.5."], "members": [{"member": "Ge", "note": "It's rough in r²SCAN, for a reason that its own record gives.", "r²SCAN": -6.0}, {"member": "ordered SiGe", "note": "It's rough in r²SCAN, for a reason that its own record gives.", "r²SCAN": -6.0}]}]}